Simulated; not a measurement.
{"formula": "KYCrCl6", "space_group": "C2/c", "property": "electric field gradients and quadrupole couplings", "method": {"name": "r²SCAN+U+rVV10 (U = 1 eV on Cr)", "program": "dft", "known_error": "In our tests on 74 crystals, none a known magnet or with a U, 83 quadrupole couplings lay typically 10% from the measured ones, but small ones can be far off, and in four salts with nearly degenerate d orbitals Fe's Mössbauer splittings were mostly 1.6 to 3 times too large."}, "notes": ["The gradients are for atoms at rest. Vzz is the tensor's principal value of largest size. A coupling is the size of eQVzz/h, for the isotope's tabulated quadrupole moment Q (Stone, IAEA, INDC(NDS)-0833, 2021). A site's number counts its element's sites in the structure's order.", "The gradients are those of the magnetic state, whose order, uneven filling of the orbitals or slight distortion can give a site a gradient or an asymmetry that the structure's symmetry forbids. Where it makes a site's atoms differ, the largest is given. An NQR line leaves out the hyperfine field of that order, which would split it.", "The remaining notes are on the crystal's structure and ground state.", "In our tests on five chlorides and bromides, the gap in r²SCAN with a U was up to 1.5 eV too narrow.", "r²SCAN+U+rVV10 can choose the wrong magnetic order, or give one to a crystal that really has none.", "With a U, an order of the d orbitals can distort a crystal far more than it really does."], "caution": "Some of these results are doubtful; see the notes after them.", "values": {"sites": {"K": {"Vzz_1e21_V_per_m2": -0.83, "asymmetry": 0.02, "isotope": "39K", "quadrupole_coupling_size_MHz": 1.2, "highest_NQR_line_MHz": 0.602}, "Y": {"Vzz_1e21_V_per_m2": 3.03, "asymmetry": 0.54}, "Cr": {"Vzz_1e21_V_per_m2": -7.91, "asymmetry": 0.0, "isotope": "53Cr", "quadrupole_coupling_size_MHz": 28.7, "highest_NQR_line_MHz": 14.3}, "Cl1": {"Vzz_1e21_V_per_m2": 5.93, "asymmetry": 0.95, "Vzz_axis": "towards a neighbouring Cr", "isotope": "35Cl", "quadrupole_coupling_size_MHz": 11.7, "highest_NQR_line_MHz": 6.68}, "Cl2": {"Vzz_1e21_V_per_m2": -6.67, "asymmetry": 0.78, "Vzz_axis": "at 89° to its shortest bond (to Cr)", "isotope": "35Cl", "quadrupole_coupling_size_MHz": 13.2, "highest_NQR_line_MHz": 7.23}, "Cl3": {"Vzz_1e21_V_per_m2": -3.29, "asymmetry": 0.17, "Vzz_axis": "at 84° to its shortest bond (to Y)", "isotope": "35Cl", "quadrupole_coupling_size_MHz": 6.5, "highest_NQR_line_MHz": 3.26}}}, "structure": {"cell": {"a": 6.854, "b": 11.263, "c": 13.393, "beta": 92.72}, "sites": [["K", "4a", 0, 0, 0], ["Y", "4e", 0, 0.3332, 0.25], ["Cr", "4e", 0, 0.6728, 0.25], ["Cl", "8f", 0.1287, 0.4816, 0.8595], ["Cl", "8f", 0.1742, 0.1785, 0.8515], ["Cl", "8f", 0.1844, 0.1888, 0.3701]], "relaxed_in": "r²SCAN+U+rVV10 (U = 1 eV on Cr)", "starting_structure": "a calculated one from the Alexandria database"}, "ground_state": {"method": "r²SCAN+U+rVV10", "program": "dft", "energy_above_hull_meV_per_atom": 33, "magnetic_order": "ferromagnetic", "kind_of_order_is_decided_in_this_method": false}, "notes_on_the_results": {"notes": ["By Löwdin's projections, Cl1's p orbital along the axis of Vzz holds 1.79 electrons, and the two across it 1.88 each on average; Cl2's p orbital along the axis of Vzz holds 1.92 electrons, and the two across it 1.81 each on average; Cl3's p orbital along the axis of Vzz holds 1.90 electrons, and the two across it 1.84 each on average. These counts move charge from anions to cations, so they compare only between sites with like neighbours, and to about 0.03 electron. In our tests an imbalance of under 0.2 electron followed the gradient poorly.", "Where the asymmetry is near 1, Vzz's sign and axis say little.", "The remaining notes are on the crystal's structure and ground state.", "The crystal's relaxation began in space group P-31c with 18 atoms in the primitive cell, and didn't keep that symmetry.", "The magnetic order is undecided, since the lowest states are too close to rank with confidence.", "The electrons with a U may settle in several states, and this is the lowest that a search found in this cell."]}, "run_times": {"this_property": ["r²SCAN+U+rVV10 single point with electric field gradients (18 atoms, 96 k-points, spin-polarised): 53 s on 16 vCPUs (Intel Xeon).", "r²SCAN+U+rVV10 single point (18 atoms, 96 k-points, spin-polarised): 88 s on 16 vCPUs (Intel Xeon).", "Together these used 38 vCPU-minutes."]}}